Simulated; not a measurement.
{"formula": "NiTiO3", "space_group": "R-3", "property": "relaxed structure and ground state", "method": {"name": "PBE", "program": "dft", "in_general": "The crystal is relaxed with density functional theory in a plane-wave PAW code, using PBE, a GGA functional, with spin. DFT starts from a learned potential's guess (PET-MAD or PET-OMat) where that lies near the starting structure, and from the starting structure too where the guess goes far. A few collinear magnetic orders are tried wherever a moment survives, and the relaxation keeps the starting symmetry unless such an order lowers it. All this is at 0 K, for perfectly ordered crystals, without zero-point energy, spin–orbit coupling, a Hubbard U or long-range dispersion forces."}, "caution": "Some of these results are doubtful; see the notes after them.", "values": {"volume_Å3_per_atom": 10.22, "density_g_per_cm3": 5.02, "formation_energy_eV_per_atom": -2.074, "band_gap_eV": 1.24, "least_direct_gap_eV": 1.27, "magnetic_order": "antiferromagnetic", "net_spin_moment_μB_per_formula_unit": 0.0, "largest_atomic_spin_moment_μB": 1.5}, "structure": {"cell": {"a": 5.057, "c": 13.836}, "sites": [["Ni", "6c", 0, 0, 0.1519], ["Ti", "6c", 0, 0, 0.3576], ["O", "18f", 0.0126, 0.6979, 0.2526]], "relaxed_in": "PBE", "starting_structure": "a measured one from the Crystallography Open Database", "before_relaxation": {"space_group": "R-3", "cell": {"a": 5.032, "c": 13.792}, "sites": [["Ni", "6c", 0, 0, 0.1494], ["Ti", "6c", 0, 0, 0.3555], ["O", "18f", 0.0178, 0.7027, 0.2545]]}}, "measured": ["Measured at an unlisted temperature: a = 5.032 Å and c = 13.792 Å (Liferovich and Mitchell, Physics and Chemistry of Minerals, 2005; COD 9007389). The relaxed volume is 1.3% larger. In the measured cell, the relaxed fractional coordinates put every atom within 0.04 Å of its measured place."], "notes_on_the_results": {"notes": ["Relaxed NiTiO₃: space group R-3, 10 atoms in the primitive cell, 10.22 Å³ per atom, 5.02 g/cm³", "Neighbours: Ni has 6 O (3 at 2.05 and 3 at 2.09 Å) [NiO₆ octahedron, angles 80 to 99°]. Ti has 6 O (3 at 1.88 and 3 at 2.13 Å) [TiO₆ octahedron, uneven bonds, angles 79 to 104°]. O has 2 Ti at 1.88 and 2.13 Å and 2 Ni at 2.05 and 2.09 Å. The shortest Ni–Ti distance is 2.85 Å, Ni–Ni 2.95 Å and Ti–Ti 3.00 Å.", "Formation energy: −2.074 eV per atom, from ferromagnetic fcc Ni (space group Fm-3m), hcp Ti (space group P6_3/mmc) and O₂ molecules.", "Magnetism: antiferromagnetic, with no net moment. Spins are opposed in all of the Ni–Ni pairs at 2.95 Å and in all at 4.20 Å. The spins form alternating (012) layers, 1.4 to 2.2 Å apart. The moments within atomic spheres, whose radii are about 0.4 of each atom's shortest bond and so grow with it, are Ni ±1.50 μB.", "This is the lowest state found from nine collinear starts. On the structure relaxed from parallel spins, rougher runs with fewer k-points give the states these energies in meV per Ni, by the share of Ni–Ni pairs that are opposed: none at 2.95 Å and all at 4.19 Å, −11.2; this order (all at 2.95 Å and all at 4.19 Å), −10.7; all at 2.95 Å and none at 4.19 Å, −10.6; 2/3 at 2.95 Å and none at 4.19 Å, −9.0; parallel, 0. With each relaxed and with the full k-points, this state lies 11.5 meV per Ni below parallel spins. The order that is lowest in the list has no final run to set against this one, so the pattern of the opposed spins is in doubt. The list leaves out further states, from −6.8 up.", "Band gap (PBE): 1.24 eV, indirect, from a point near k = (0.16, 0.36, 0.62) to the zone-boundary point k = (0, 0.5, 1). At their nearest, the two edges' k-points lie 0.28 Å⁻¹ apart. The least direct gap is 1.27 eV, at the zone-boundary point k = (0, 0.5, 1). Here k is in the reciprocal axes of the conventional cell."], "on_the_method": {"caveats": ["The order that is lowest in the list has no final run to set against this one, so the pattern of the opposed spins is in doubt."]}}, "run_times": {"this_calculation": ["PBE single point, 12 runs: from 1 s (10 atoms, 4×4×4 k-mesh, light settings) to 46 s (10 atoms, 432 k-points, spin-polarised) on 4 vCPUs (Intel Xeon), summing to 2.8 min.", "PBE relaxation, 2 runs (10 atoms, 98 k-points, spin-polarised): 24 s (5 steps) and 68 s (8 steps) on 4 vCPUs (Intel Xeon).", "PBE single point with band energies (10 atoms, 432 k-points, bands at 91 k-points, spin-polarised): 16 s on 16 vCPUs (AMD EPYC).", "PBE single point with band energies (10 atoms, 432 k-points, bands at 22 k-points, spin-polarised): 34 s on 4 vCPUs (Intel Xeon).", "Together these used 24 vCPU-minutes."]}}